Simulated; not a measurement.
{"formula": "Hf2Ni6Ge", "space_group": "P-3m1", "property": "electric field gradients and quadrupole couplings", "method": {"name": "r²SCAN", "program": "our DFT code", "known_error": "In our tests on 74 crystals, 83 quadrupole couplings of various elements lay typically 10% from the measured ones, and within 25% four times in five, though small ones can be far off."}, "notes": ["The gradients are for atoms at rest. Vzz is the tensor's principal value of largest size. A coupling is the size of eQVzz/h, for the isotope's tabulated quadrupole moment Q (Stone, IAEA, INDC(NDS)-0833, 2021).", "Spin–orbit coupling is left out, which can move the gradients at and beside Hf. In our tests it moved some heavy elements' by next to nothing, and Bi's in Bi₂Se₃ by over half.", "The gradient at Ni is less sure than the known error says. In our repeats of gradients over 0.3 × 10²¹ V/m² that passed our other checks, our DFT code's and VASP's sizes differed by over a quarter at 17 of 48 sites of Ni and 12 of 44 of Ir, against 4% of all others."], "caution": "Some of these results are doubtful; see the notes after them.", "structure": {"cell": {"a": 5.031, "c": 5.364}, "sites": [["Hf", "2d", "1/3", "2/3", 0.1621], ["Ni", "6i", 0.1758, 0.8242, 0.6731], ["Ge", "1a", 0, 0, 0]], "relaxed_in": "r²SCAN", "starting_structure": "a calculated one from the Alexandria database"}, "values": {"sites": {"Hf": {"Vzz_1e21_V_per_m2": -0.36, "asymmetry": 0.0, "isotope": "177Hf", "quadrupole_coupling_size_MHz": 29.0, "highest_NQR_line_MHz": 6.21}, "Ni": {"Vzz_1e21_V_per_m2": -2.66, "asymmetry": 0.37, "isotope": "61Ni", "quadrupole_coupling_size_MHz": 10.4, "highest_NQR_line_MHz": 5.33}, "Ge": {"Vzz_1e21_V_per_m2": -6.85, "asymmetry": 0.0, "Vzz_axis": "along c", "isotope": "73Ge", "quadrupole_coupling_size_MHz": 32.5, "highest_NQR_line_MHz": 5.41}}}, "ground_state": {"method": "r²SCAN", "program": "our DFT code", "energy_above_hull_meV_per_atom": 96, "magnetic_order": "none"}, "notes_on_the_results": {"notes": ["By Löwdin's projections, Ge's p orbital along the axis of Vzz holds 1.13 electrons, and the two across it 1.09 each on average. These counts move charge from anions to cations, so they compare only between sites with like neighbours, and to about 0.03 electron. In our tests an imbalance of under 0.2 electron followed the gradient poorly.", "At Hf and Ni, a coarser mesh of k-points may change the gradient by up to a quarter, or by 0.04 × 10²¹ V/m² where it is small."]}, "run_times": {"this_property": ["Our DFT code, r²SCAN single point with electric field gradients, 2 runs (9 atoms): 21 s (1,764 k-points) and 34 s (3,840 k-points) on 16 vCPUs (Intel Xeon).", "Our DFT code, r²SCAN single point (9 atoms, 900 k-points): 48 s on 4 vCPUs (Intel Xeon).", "Together these used 18 vCPU-minutes."]}}